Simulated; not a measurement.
{"formula": "ZnIn2SnSb4", "space_group": "I-42m", "property": "band gap under pressure", "method": {"name": "r²SCAN+rVV10, from cells of slightly less and more volume with the shape and atoms relaxed, at 0 K", "program": "dft", "known_error": "In our tests of r²SCAN on nine mostly stiff crystals without moments, the gap's dE/d ln V was on average 1.0 eV from the measured one and its dE/dP 7 meV per GPa, though a soft crystal's error per GPa can be many times that."}, "notes": ["The remaining notes are on the crystal's structure and ground state.", "With spin–orbit coupling a gap in r²SCAN+rVV10 is usually too narrow, so it needn't be nearer the real one than the gap without."], "caution": "Some of these results are doubtful; see the notes after them.", "values": {"gap_slope_with_pressure_meV_per_GPa": 104, "gap_slope_with_log_volume_eV": -4.93, "least_direct_gap_slope_with_log_volume_eV": -4.93, "hydrostatic_bulk_modulus_GPa": 47.3}, "structure": {"cell": {"a": 6.397, "c": 12.845}, "sites": [["Zn", "2a", 0, 0, 0], ["In", "4d", 0, 0.5, 0.25], ["Sn", "2b", 0, 0, 0.5], ["Sb", "8i", 0.2374, 0.2374, 0.1201]], "relaxed_in": "r²SCAN+rVV10", "starting_structure": "a calculated one, made by putting other elements into a structure from the Materials Project or the Crystallography Open Database and relaxing it with the learned potential PET-OMat"}, "ground_state": {"method": "r²SCAN+rVV10", "program": "dft", "energy_above_hull_meV_per_atom": 5, "band_gap_eV": 0.11, "band_gap_with_spin_orbit_eV": 0.0, "magnetic_order": "none"}, "notes_on_the_results": {"notes": ["With 1% less and more volume (steps of 0.01 in ln V), and the shape and atoms relaxed, the pressure changes by +0.49 and −0.46 GPa, which is a bulk modulus of 47.3 GPa. Each 1% of volume changes a by 0.34% and c by 0.32%.", "The r²SCAN+rVV10 gap changes by +49 meV when squeezed and by −49 meV when stretched, so dE/d ln V is −4.93 eV and dE/dP is 104.1 meV per GPa.", "The gap stays direct, so the least direct gap has nearly the same slope.", "Spin–orbit coupling closes the gap in r²SCAN+rVV10, so these values, which leave it out, may be far off.", "The remaining notes are on the crystal's structure and ground state.", "In r²SCAN+rVV10, a gap as narrow as this crystal's is often half the real one, or less."]}, "run_times": {"this_property": ["r²SCAN+rVV10 relaxation in a fixed cell, 5 runs (8 atoms, 147 k-points): from 9 s (1 step) to 36 s (4 steps) on 16 vCPUs, summing to 91 s.", "r²SCAN+rVV10 single point with band energies, 3 runs (8 atoms): from 12 s (147 k-points, bands at 90 k-points) to 28 s (5×5×5 k-mesh, bands at 61 k-points) on 16 vCPUs, summing to 56 s.", "Together these used 39 vCPU-minutes."]}}